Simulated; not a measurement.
{"formula": "TiIn2", "space_group": "P4/mmm", "property": "magnetic ground state among collinear orders", "method": {"name": "r²SCAN", "program": "dft", "known_error": "On metals with no moment on V to Ni or in an f shell in our tests, it told rightly whether a magnet has a net moment or is an antiferromagnet in 4 of 7, gave moments to 7 of 18 that have no magnetic order, and made weak magnets' moments several times too large. Its competing phases and elements may have used any of our builds. Put on one zero, their energies agreed within 0.13 meV per atom in nine of ten, but about one magnetic run in fifty ended in another state."}, "notes": ["The moments are spins alone, and a site's is that within a sphere whose radius is about 0.4 of its atom's shortest bond.", "r²SCAN can give a metal moments that are too large, or that the real one lacks, and can choose the wrong order."], "caution": "Some of these results are doubtful; see the notes after them.", "values": {"magnetic_order": "ferromagnetic", "kind_of_order_is_decided_in_this_method": true, "net_moment_μB_per_formula_unit": 1.21, "magnetisation_T": 0.22, "site_moments_μB": {"Ti": 1.02}, "spin_polarisation_at_fermi_level_percent": -6, "list_of_orders": [{"order": "parallel spins", "energy_meV_per_magnetic_atom": 0}, {"order": "spins opposed in 1/4 of the Ti–Ti pairs at 3.04 Å, half at 4.29 Å and none at 7.11 Å", "energy_meV_per_magnetic_atom": 9.6}, {"order": "spins opposed in none of the Ti–Ti pairs at 3.04 Å, none at 4.29 Å and all at 7.11 Å", "energy_meV_per_magnetic_atom": 14.6}, {"order": "spins opposed in half of the Ti–Ti pairs at 3.04 Å, all at 4.29 Å and all at 7.11 Å", "energy_meV_per_magnetic_atom": 36}, {"order": "spins opposed in all of the Ti–Ti pairs at 3.04 Å, none at 4.29 Å and all at 7.11 Å (0.7 μB on Ti)", "energy_meV_per_magnetic_atom": 82}]}, "structure": {"cell": {"a": 3.037, "c": 7.106}, "sites": [["Ti", "1a", 0, 0, 0], ["In", "2h", 0.5, 0.5, 0.2982]], "relaxed_in": "r²SCAN", "starting_structure": "a calculated one from the Alexandria database"}, "ground_state": {"method": "r²SCAN", "program": "dft", "energy_above_hull_meV_per_atom": 62}, "notes_on_the_results": {"notes": ["By their coarse meshes of k-points, the list's energies can be several meV off.", "The polarisation is averaged over about 0.1 eV, and is negative since it favours the minority spin.", "This is the lowest state found from nine collinear starts. The list's distances and energies, per Ti, are from rougher runs with fewer k-points, on the structure relaxed from parallel spins. With the two compared states relaxed and with the full k-points, the best other state of short period (spins opposed in none of the pairs at 3.04 Å, none at 4.29 Å and all at 7.11 Å) lies 11.9 meV per Ti higher. An order that turns over less often, as with two layers up and two down, or unevenly, as with one spin in four, lies closer to parallel spins, at +6.6 meV per Ti with the full k-points, but isn't counted as the best other state. The list leaves out further states, from +37 up."]}}